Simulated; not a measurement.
{"series": "Nb on Mg's site in MgO, at each charge, as a scatterer of heat", "what_changes": "the charge", "about": "These values are gathered from the members' own records, and the series may have further members that aren't given here. A pair of members is compared in the methods that have both. The methods disagree on it if two put it in opposite orders, each by more than any stated margin, and it's otherwise too close to tell if one is within that margin. Signs are counted likewise. A percentage is null where the mean size is within the margin. Agreement between methods doesn't show that they're right.", "quantities": [{"quantity": "the thermal resistivity that 1e20 defects per cm³ add at 300 K, in m K/kW", "methods_and_checks": ["Each value is from VASP's force constants in that method, our T-matrix for one defect, and phono3py's Boltzmann equation, with our own sum over the three lowest branches. HSE06 and PBEsol take part of their force constants from r²SCAN, so the three aren't independent. Scattering by free carriers is left out, and for dopants that give them the measured added resistivity is typically four times r²SCAN's. For other impurities r²SCAN's is typically off by a factor of 1.6, either way. Both missed our pass mark of 1.5. Defects nearly always lower the conductivity, so the tally of signs says little here."], "members": [{"member": "a charge of +3", "r²SCAN": 9.44, "HSE06": 9.51, "PBEsol": 10.4}, {"member": "a charge of 0", "r²SCAN": 7.17, "HSE06": 6.77, "PBEsol": 7.3}], "agreement": {"all methods": {"on_each_member's_sign": {"agree": 2, "disagree": 0}, "on_each_pair's_order": {"agree": 1, "disagree": 0}}, "HSE06 against r²SCAN": {"on_each_member's_sign": {"agree": 2, "disagree": 0}, "on_each_pair's_order": {"agree": 1, "disagree": 0}, "mean_difference": -0.165, "mean_absolute_difference_as_percent_of_the_mean_size": 2.8, "mean_absolute_difference_in_changes_between_members_as_percent_of_their_mean_size": 20.7}, "PBEsol against r²SCAN": {"on_each_member's_sign": {"agree": 2, "disagree": 0}, "on_each_pair's_order": {"agree": 1, "disagree": 0}, "mean_difference": 0.545, "mean_absolute_difference_as_percent_of_the_mean_size": 6.6, "mean_absolute_difference_in_changes_between_members_as_percent_of_their_mean_size": 36.6}}}, {"quantity": "the fall in the conductivity, as a mean over directions, at 300 K with 1e20 defects per cm³, in per cent", "methods_and_checks": ["Each value is from VASP's force constants in that method, our T-matrix for one defect, and phono3py's Boltzmann equation, with our own sum over the three lowest branches. HSE06 and PBEsol take part of their force constants from r²SCAN, so the three aren't independent. Scattering by free carriers is left out, and for dopants that give them the measured added resistivity is typically four times r²SCAN's. For other impurities r²SCAN's is typically off by a factor of 1.6, either way. Both missed our pass mark of 1.5. Defects nearly always lower the conductivity, so the tally of signs says little here."], "members": [{"member": "a charge of +3", "r²SCAN": 32.2, "HSE06": 32.8, "PBEsol": 34.4}, {"member": "a charge of 0", "r²SCAN": 26.5, "HSE06": 25.7, "PBEsol": 27.0}], "agreement": {"margin": 1.0, "all methods": {"on_each_member's_sign": {"agree": 2, "disagree": 0}, "on_each_pair's_order": {"agree": 1, "disagree": 0}}, "HSE06 against r²SCAN": {"on_each_member's_sign": {"agree": 2, "disagree": 0}, "on_each_pair's_order": {"agree": 1, "disagree": 0}, "mean_difference": -0.1, "mean_absolute_difference_as_percent_of_the_mean_size": 2.4, "mean_absolute_difference_in_changes_between_members_as_percent_of_their_mean_size": 24.6}, "PBEsol against r²SCAN": {"on_each_member's_sign": {"agree": 2, "disagree": 0}, "on_each_pair's_order": {"agree": 1, "disagree": 0}, "mean_difference": 1.35, "mean_absolute_difference_as_percent_of_the_mean_size": 4.6, "mean_absolute_difference_in_changes_between_members_as_percent_of_their_mean_size": 29.8}}}, {"quantity": "the guest's mean stiffness against being moved alone, as a change in per cent from that of the atom that it replaces", "methods_and_checks": ["Each value is from VASP's force constants in that method, our T-matrix for one defect, and phono3py's Boltzmann equation, with our own sum over the three lowest branches. HSE06 and PBEsol take part of their force constants from r²SCAN, so the three aren't independent. Scattering by free carriers is left out, and for dopants that give them the measured added resistivity is typically four times r²SCAN's. For other impurities r²SCAN's is typically off by a factor of 1.6, either way. Both missed our pass mark of 1.5."], "members": [{"member": "a charge of +3", "r²SCAN": 167.0, "HSE06": 170.0, "PBEsol": 166.0}, {"member": "a charge of 0", "r²SCAN": 89.0, "HSE06": 93.0, "PBEsol": 90.0}], "agreement": {"margin": 2.0, "all methods": {"on_each_member's_sign": {"agree": 2, "disagree": 0}, "on_each_pair's_order": {"agree": 1, "disagree": 0}}, "HSE06 against r²SCAN": {"on_each_member's_sign": {"agree": 2, "disagree": 0}, "on_each_pair's_order": {"agree": 1, "disagree": 0}, "mean_difference": 3.5, "mean_absolute_difference_as_percent_of_the_mean_size": 2.7, "mean_absolute_difference_in_changes_between_members_as_percent_of_their_mean_size": 1.3}, "PBEsol against r²SCAN": {"on_each_member's_sign": {"agree": 2, "disagree": 0}, "on_each_pair's_order": {"agree": 1, "disagree": 0}, "mean_difference": 0.0, "mean_absolute_difference_as_percent_of_the_mean_size": 0.8, "mean_absolute_difference_in_changes_between_members_as_percent_of_their_mean_size": 2.6}}}]}